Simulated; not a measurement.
{"formula": "ScN", "space_group": "Fm-3m", "property": "relaxed structure and ground state", "method": {"name": "rev-vdW-DF2", "program": "VASP 6.6.1", "in_general": "The crystal is relaxed with density functional theory in VASP, a plane-wave PAW code, using rev-vdW-DF2, a nonlocal van der Waals functional, with spin. DFT starts from a learned potential's guess (PET-MAD or PET-OMat) where that lies near the starting structure, and from the starting structure too where the guess goes far. A few collinear magnetic orders are tried wherever a moment survives, and the relaxation keeps the starting symmetry unless such an order lowers it. All this is at 0 K, for perfectly ordered crystals, without zero-point energy, spin–orbit coupling or a Hubbard U. VASP gives the energies, forces and stresses, and our own optimiser moves the atoms and the cell, with the stress corrected for the finite cutoff."}, "values": {"volume_Å3_per_atom": 11.3, "density_g_per_cm3": 4.33, "formation_energy_eV_per_atom": -2.129, "band_gap_eV": 0.0, "magnetic_order": "none"}, "structure": {"cell": {"a": 4.488}, "sites": [["Sc", "4a", 0, 0, 0], ["N", "4b", 0.5, 0.5, 0.5]], "relaxed_in": "rev-vdW-DF2", "starting_structure": "a measured one from the Crystallography Open Database", "before_relaxation": {"space_group": "Fm-3m", "cell": {"a": 4.5}, "sites": [["Sc", "4a", 0, 0, 0], ["N", "4b", 0.5, 0.5, 0.5]]}}, "measured": ["Measured at an unlisted temperature: a = 4.500 Å (Schuster and Bauer, Journal of the Less-Common Metals 109, 345, 1985; COD 1539297). The relaxed volume is 0.8% smaller."], "notes_on_the_results": {"notes": ["Relaxed ScN: space group Fm-3m, 2 atoms in the primitive cell, 11.30 Å³ per atom, 4.33 g/cm³", "Neighbours: Sc has 6 N at 2.24 Å and 12 Sc at 3.17 Å [ScN₆ octahedron]. N has 6 Sc at 2.24 Å.", "Formation energy: −2.129 eV per atom, from hcp Sc (space group P6_3/mmc) and N₂ molecules.", "Magnetism: no moments. No lower state came from starting with parallel spins.", "Band gap (rev-vdW-DF2): none, as the valence and conduction bands overlap, by at least 0.05 eV. The density of states at the Fermi level, averaged over about 0.1 eV, is under 0.02 per eV per atom."]}, "run_times": {"this_calculation": ["VASP, rev-vdW-DF2 single point, 3 runs (2 atoms, light settings): from 14 s (6×6×6 k-mesh, spin-polarised) to 23 s (12×12×12 k-mesh, spin-polarised) on 16 vCPUs (AMD EPYC), summing to 55 s.", "The learned potential PET-OMat, finite-difference Hessian to precondition DFT's relaxation, 2 runs (2 atoms): 7 to 8 s each on 4 vCPUs (Intel Xeon).", "VASP, rev-vdW-DF2 relaxation, 2 runs (2 atoms, 3 steps): 32 s (2,000 k-points) and 44 s (17×17×17 k-mesh) on 16 vCPUs (AMD EPYC).", "VASP, rev-vdW-DF2 single point with band energies (2 atoms, 12×12×12 k-mesh, bands at 693 k-points): 43 s on 16 vCPUs (AMD EPYC).", "Together these used 47 vCPU-minutes."]}}